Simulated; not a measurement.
{"formula": "MgZn4O5", "space_group": "P3m1", "property": "surface energy and band edges", "of": {"face": "(1 1 -2 1)", "terminations": ["ZnO, with ZnO at 0.16 Å, ZnO at 0.32 Å, ZnO at 0.49 Å, ZnO at 0.65 Å, ZnO at 0.81 Å and MgO at 0.97 Å beneath it as cut", "ZnO, with MgO at 0.16 Å, ZnO at 0.32 Å and MgO at 0.48 Å beneath it as cut"]}, "method": {"name": "r²SCAN on a slab", "program": "dft"}, "notes": ["The cut breaks 11.7 Zn–O (1.97 to 1.98 Å) and 2.7 Mg–O (1.96 Å) bonds per nm², for the two new faces together.", "The slab's two sides differ, so its energy and stress are their means, and any pair of numbers is in the order of the terminations.", "The slab is bare and stoichiometric. A learned potential (PET-OMat) chose its cut.", "The remaining notes are on the crystal's structure and ground state.", "The gap of an oxide of Zn, Cd, In or tetravalent Sn in r²SCAN is often half the real one."], "caution": "Some of these results are doubtful; see the notes after them.", "values": {"mean_surface_energy_J_per_m2": null, "ionisation_energy_eV": null, "electron_affinity_eV": null}, "structure": {"cell": {"a": 3.245, "c": 25.895}, "sites": [["Mg", "1a", 0, 0, 0], ["Mg", "1a", 0, 0, 0.1993], ["Zn", "1a", 0, 0, 0.3981], ["Zn", "1a", 0, 0, 0.5985], ["Zn", "1a", 0, 0, 0.799], ["Zn", "1b", "1/3", "2/3", 0.0984], ["Zn", "1b", "1/3", "2/3", 0.2978], ["Zn", "1b", "1/3", "2/3", 0.4983], ["Zn", "1b", "1/3", "2/3", 0.6988], ["Zn", "1b", "1/3", "2/3", 0.8992], ["O", "1a", 0, 0, 0.1229], ["O", "1a", 0, 0, 0.3215], ["O", "1a", 0, 0, 0.522], ["O", "1a", 0, 0, 0.7224], ["O", "1a", 0, 0, 0.9235], ["O", "1b", "1/3", "2/3", 0.0221], ["O", "1b", "1/3", "2/3", 0.2214], ["O", "1b", "1/3", "2/3", 0.4218], ["O", "1b", "1/3", "2/3", 0.6222], ["O", "1b", "1/3", "2/3", 0.8227]], "relaxed_in": "r²SCAN", "starting_structure": "a calculated one from the Materials Project", "slab": {"atoms": 220, "thickness_A": 17.8, "surface_cell": {"a": 5.62, "b": 26.1, "gamma": 83.8}}}, "ground_state": {"method": "r²SCAN", "program": "dft", "energy_above_hull_meV_per_atom": 22, "magnetic_order": "none"}, "notes_on_the_results": {"notes": ["As cut, the slab has an electric field inside, from a polar cut or from charge that passes between its sides, and it wasn't relaxed. Another termination of this face needn't have one. Such a field tilts a slab's levels, and makes its energy depend on its thickness. So its figures are unreliable, and none is given as a value."], "on_the_method": {"known_error": "None applies, since it gives no value."}}, "run_times": {"this_property": ["The learned potential PET-OMat, first guess at the structure, which DFT may not use (20 atoms): 8 s on 4 vCPUs (AMD EPYC).", "The learned potential PET-OMat, screening and relaxations of candidate slabs, 8 runs: from 7 s (at most 128 atoms) to 4.1 min (at most 200 atoms, 5 faces) on 16 vCPUs, summing to 12 min.", "r²SCAN single point, 16 runs: from 20 s (80 atoms, 4 k-points, cell with vacuum) to 7.7 min (120 atoms, 51 k-points, cell with vacuum) on 16 vCPUs (AMD EPYC), summing to 44 min.", "r²SCAN single point, 3 runs (20 atoms): from 28 s (63 k-points) to 29 s (60 k-points) on 4 vCPUs (AMD EPYC), summing to 86 s.", "r²SCAN single point, 2 runs (220 atoms, 30 k-points, cell with vacuum): 11 min each on 32 vCPUs (AMD EPYC).", "r²SCAN single point, 3 runs: from 13 s (20 atoms, 63 k-points) to 2.8 min (80 atoms, 7 k-points, cell with vacuum) on 4 vCPUs, summing to 3.8 min.", "r²SCAN single point (140 atoms, 4 k-points, cell with vacuum): 53 s on 16 vCPUs (AMD EPYC).", "r²SCAN relaxation in a fixed cell (80 atoms, 5 k-points, cell with vacuum, 4 steps): 2.5 min on 4 vCPUs (Intel Xeon 6975P-C).", "r²SCAN relaxation in a fixed cell (140 atoms, 3 k-points, cell with vacuum, 4 steps): 1.7 min on 16 vCPUs (AMD EPYC).", "r²SCAN relaxation in a fixed cell, 2 runs (cell with vacuum): 81 s (120 atoms, 5 k-points, 5 steps) and 2.1 min (220 atoms, 3 k-points, 4 steps) on 16 vCPUs (AMD EPYC).", "r²SCAN single point with band energies, 2 runs (cell with vacuum): 2.7 min (120 atoms, 7 k-points, bands at 16 k-points) and 7.5 min (220 atoms, 4 k-points, bands at 14 k-points) on 16 vCPUs (AMD EPYC).", "r²SCAN single point with band energies, 2 runs (20 atoms, bands at 1 k-point): 9 s (49 k-points) and 21 s (144 k-points) on 4 vCPUs (AMD EPYC).", "HSE06 single point (20 atoms, 144 k-points): 56 s on 16 vCPUs (Intel Xeon 6975P-C).", "HSE06 single point, 2 runs (cell with vacuum): 2.8 min (80 atoms, 4 k-points) and 6.1 min (140 atoms, 3 k-points) on 16 vCPUs (AMD EPYC).", "Together these used 34 vCPU-hours.", "These runs were for 7 cuts of its faces together."]}}